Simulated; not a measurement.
{"material": "amorphous SiO₂/largely crystalline HfO₂ with an oxide layer of 50% Tc and 50% Y, at 3.6×10¹⁴ cations/cm²", "family": "thinner and thicker dipole layers between amorphous silica and largely crystalline hafnia", "design": {"dopant": "Tc", "codopant": "Y", "share": 50, "cations": 4}, "added_cations_1e14_per_cm2": {"Tc": 1.81, "Y": 1.81}, "method": "Learned potentials made this structure. NEP89 quenched the two films, and PET-MAD relaxed them, and then, with every mass set to 25 u, melted the middle of the stack at 5000 K, held it at 3200 K for 4.5 ps, cooled it to 1400 K in 9 ps and then to 100 K, and relaxed it. r²SCAN at 500 eV (PAW, Γ point, dipole correction) then relaxed it for up to 12 steps, towards 0.12 eV/Å. Atoms tagged 0 stayed where the potentials put them, and those tagged 2 moved as one body. The undoped stacks' and crystalline oxides' values were calculated beforehand in the DFT code, with the same PAW files. A threshold shift is the vacuum step of a blank, which is the same stack with a layer of HfO₂, less this stack's. In trials with Tc alone, at eight cations a cell, no chain of bonds joined the silica to the hafnia in 8 of 11 cells. The shift of such a cell is that of two separate faces with the oxide between them, and not of a bonded gate stack. The blank's layer has as many cations as this one. What HSE06 adds to the blank is taken from a blank with eight. No cell was tested for whether bonds still join the silica to the hafnia.", "check_against_measurements": "At this dose the method failed its check. With La, Al and Y, mean shifts from the blank were 0.165 V off, where predicting no shift gives 0.166, though the three came out in the measured order. From the stack with no layer, which wasn't the check's zero, they were 0.05 V off. The measured values were interpolated or scaled from other doses, and the other elements and quantities are unchecked at this one. No measured shift was compared for Tc. Measured with Y alone, in other stacks: −0.14 V for 0.1 nm of its oxide, and −0.22 V for 0.7 nm (Zheng et al., IEEE Transactions on Electron Devices, 2022).", "limits": "There is no silicon channel, gate metal or fixed charge, and the layer was put at the interface by hand. The potentials have no explicit long-range electrostatics. PET-MAD's energies favour large dipoles more than r²SCAN's do, so it probably exaggerates differences between layers. The slab's free faces can set its gap. The melt's height is fixed by an assumed volume for each oxide, which the added thickness mostly repeats.", "note": "This is one small glass. Its step scatters from glass to glass by 0.6 to 1.2 V, depending on the layer, so only the mean of many is a prediction. A state's shares are as the DFT code divides it among the atoms, and another division would give other shares.", "zero_of_the_shifts": "The blank only adds HfO₂ to HfO₂, which should shift nothing, yet its vacuum step lies 0.21 ± 0.05 V from that of the stack with no layer, for an unknown cause. So the zero of these shifts is unsure by about that much, and those from the blank were mostly more negative than the measured ones.", "threshold_shift_of_all_cells_V": {"mean": -0.266, "standard_error": 0.083, "cells": 114, "mean_from_the_stack_with_no_layer": -0.044}, "r2SCAN": {"vacuum_step_hafnia_less_silica_eV": 0.064, "slab_gap_eV": 1.439, "highest_filled_state_shares": {"Si": 0.0, "O": 0.94, "Hf": 0.06, "Y": 0.0, "Tc": 0.0}, "lowest_empty_state_shares": {"Si": 0.0, "O": 0.47, "Hf": 0.03, "Y": 0.0, "Tc": 0.5}, "threshold_shift_V": -0.563, "largest_force_left_eV_per_angstrom": 0.083, "dopants": {"Tc": {"effective_coordination_number": 3.93, "oxygen_bond_angstrom": 1.735, "share_of_its_oxygens_on_Si": 0.0, "share_of_its_oxygens_on_Hf": 0.56}, "Y": {"effective_coordination_number": 6.12, "oxygen_bond_angstrom": 2.33, "share_of_its_oxygens_on_Si": 0.54, "share_of_its_oxygens_on_Hf": 0.77}}, "Si_O_Si_bridges": 41, "oxygens_on_one_Si": 13, "O_O_bonds": 0}, "structure_from_the_learned_potentials": {"cell_angstrom": [10.5, 10.5, 30.0], "elements": "Si O O Si Si Si Si O O Si Si O Si O O O O O O Si O O Si O O O O Si O Si O Si O O O O O O Si O O O Si O Si O Si Si O Si O Si Si O O Si O O O O O O O Si O Si O O O O O O O O O O Hf O O O O O O Hf Hf O Hf Hf Hf Hf O Hf O O Hf Hf Hf O O O O O O Hf Hf O O O O O O O Hf O O Hf O O O O O Hf O Hf O O O O O O O Hf O Hf O Hf Hf O O O Hf O Hf Hf O O Y O Tc O O O O O O Tc Y O", "tags": "11100111110010101000110110011010100010101011100001110010100110110111010111121121121111111211121121112122112111212211122121112212122112112111221111111111111111", "positions_angstrom": [[10.266, 10.018, 14.33], [4.846, 5.057, 10.714], [3.794, 9.224, 12.623], [3.596, 3.694, 6.863], [5.059, 10.08, 8.683], [7.131, 3.872, 13.979], [0.826, 6.135, 12.828], [0.881, 2.593, 14.486], [5.012, 10.214, 18.457], [3.296, 7.746, 13.133], [6.963, 6.134, 8.451], [6.933, 4.547, 8.741], [9.274, 9.998, 11.331], [4.485, 0.013, 5.473], [6.951, 6.352, 11.883], [4.47, 0.942, 7.987], [8.112, 0.621, 11.495], [0.477, 1.61, 8.13], [4.698, 9.013, 7.535], [1.615, 8.083, 7.322], [4.467, 6.678, 12.792], [10.376, 5.952, 9.547], [4.222, 6.594, 6.816], [9.222, 3.827, 10.3], [7.473, 2.432, 13.261], [10.227, 4.294, 7.472], [6.672, 10.283, 8.85], [4.964, 9.833, 11.666], [1.5, 1.854, 11.901], [5.058, 1.201, 6.47], [1.224, 5.522, 14.302], [3.952, 9.093, 6.072], [10.069, 10.427, 9.985], [4.401, 7.62, 5.535], [2.312, 8.982, 6.113], [0.42, 6.954, 7.25], [3.618, 10.039, 16.364], [8.428, 6.353, 7.748], [4.22, 3.722, 10.018], [5.656, 6.439, 7.558], [8.656, 8.497, 11.121], [4.059, 3.789, 8.411], [6.954, 1.638, 11.937], [3.81, 2.536, 10.874], [7.761, 3.435, 9.68], [4.502, 2.638, 6.019], [7.608, 0.792, 7.951], [0.862, 3.185, 7.947], [8.03, 2.126, 8.822], [7.235, 7.748, 11.079], [6.225, 0.033, 15.636], [0.205, 4.553, 10.299], [9.959, 5.845, 7.989], [2.048, 3.235, 6.847], [10.302, 8.546, 15.089], [10.395, 0.1, 8.384], [6.887, 7.279, 9.576], [1.39, 3.783, 9.374], [3.802, 5.15, 6.215], [4.409, 9.846, 10.13], [5.59, 0.768, 12.128], [8.996, 0.065, 7.522], [8.21, 3.803, 17.959], [5.498, 5.646, 12.125], [0.916, 9.347, 8.123], [7.195, 2.584, 18.399], [6.76, 2.883, 10.851], [6.181, 8.785, 11.695], [6.688, 1.162, 6.635], [0.757, 4.897, 11.752], [2.917, 7.122, 7.731], [8.527, 4.677, 14.25], [1.17, 10.37, 17.329], [10.139, 9.958, 12.702], [9.68, 2.313, 19.486], [6.687, 0.263, 24.527], [3.739, 3.621, 18.219], [0.94, 0.332, 19.958], [8.617, 6.039, 22.887], [6.208, 6.026, 21.607], [2.934, 4.027, 13.096], [9.881, 3.999, 22.146], [4.234, 5.279, 16.823], [9.991, 0.535, 18.461], [9.772, 6.263, 15.193], [3.911, 5.171, 19.68], [1.95, 1.478, 16.122], [5.148, 6.738, 20.112], [0.132, 2.397, 21.25], [5.214, 5.839, 23.397], [6.601, 6.329, 18.71], [5.488, 2.348, 21.593], [1.061, 7.914, 20.403], [3.527, 9.431, 23.355], [6.806, 10.321, 19.668], [10.276, 6.032, 21.517], [7.553, 7.617, 22.181], [0.177, 2.119, 17.133], [4.087, 2.708, 20.201], [3.292, 1.515, 14.209], [6.599, 4.841, 24.371], [1.83, 5.084, 18.005], [0.319, 7.54, 22.651], [5.447, 9.882, 23.337], [1.061, 7.093, 18.646], [6.473, 8.439, 20.472], [7.361, 2.706, 22.437], [1.373, 3.496, 19.902], [6.748, 1.976, 19.875], [3.781, 7.557, 21.231], [1.939, 2.502, 22.272], [10.094, 5.675, 19.37], [2.691, 0.574, 22.099], [6.012, 7.91, 23.507], [2.989, 1.649, 17.957], [8.231, 7.593, 18.471], [5.729, 3.247, 17.934], [6.332, 0.295, 21.72], [4.573, 4.126, 22.374], [7.091, 9.114, 17.889], [3.46, 6.571, 23.899], [2.857, 4.124, 21.233], [2.982, 7.726, 14.737], [1.761, 8.752, 16.012], [8.495, 9.297, 22.798], [9.839, 0.831, 22.242], [5.422, 7.925, 16.251], [8.852, 2.426, 24.476], [10.268, 4.582, 16.351], [1.788, 5.665, 21.864], [4.407, 1.317, 22.923], [10.457, 3.959, 18.317], [5.86, 4.529, 13.236], [8.129, 0.955, 23.358], [10.067, 8.368, 18.155], [10.202, 9.269, 21.438], [8.253, 4.082, 23.572], [7.893, 1.219, 17.8], [8.796, 10.087, 19.875], [3.6, 10.435, 20.546], [2.41, 7.698, 22.655], [1.406, 9.629, 22.403], [2.834, 10.289, 18.751], [2.364, 5.33, 16.033], [9.891, 6.726, 13.2], [8.946, 7.521, 20.666], [9.094, 2.663, 15.587], [2.675, 3.374, 16.279], [2.208, 2.507, 13.273], [6.811, 3.449, 15.501], [2.6, 8.324, 18.021], [9.297, 0.594, 15.001], [1.017, 6.897, 16.46], [1.951, 7.23, 12.364], [1.345, 10.397, 14.751], [5.403, 9.561, 16.704], [6.465, 5.206, 16.843], [8.307, 6.654, 16.626]]}, "structure_after_r2SCAN": {"cell_angstrom": [10.5, 10.5, 30.0], "elements": "Si O O Si Si Si Si O O Si Si O Si O O O O O O Si O O Si O O O O Si O Si O Si O O O O O O Si O O O Si O Si O Si Si O Si O Si Si O O Si O O O O O O O Si O Si O O O O O O O O O O Hf O O O O O O Hf Hf O Hf Hf Hf Hf O Hf O O Hf Hf Hf O O O O O O Hf Hf O O O O O O O Hf O O Hf O O O O O Hf O Hf O O O O O O O Hf O Hf O Hf Hf O O O Hf O Hf Hf O O Y O Tc O O O O O O Tc Y O", "tags": "11100111110010101000110110011010100010101011100001110010100110110111010111121121121111111211121121112122112111212211122121112212122112112111221111111111111111", "positions_angstrom": [[10.154, 9.94, 14.265], [4.766, 5.023, 10.701], [3.717, 9.182, 12.59], [3.596, 3.694, 6.863], [5.059, 10.08, 8.683], [6.99, 3.806, 13.935], [0.752, 6.084, 12.787], [0.719, 2.525, 14.361], [4.852, 10.074, 18.323], [3.206, 7.704, 13.084], [6.963, 6.134, 8.451], [6.933, 4.547, 8.741], [9.212, 9.962, 11.285], [4.485, 0.013, 5.473], [6.874, 6.303, 11.877], [4.47, 0.942, 7.987], [8.048, 0.581, 11.447], [0.477, 1.61, 8.13], [4.698, 9.013, 7.535], [1.615, 8.083, 7.322], [4.386, 6.642, 12.766], [10.369, 5.942, 9.547], [4.222, 6.594, 6.816], [9.194, 3.822, 10.292], [7.427, 2.393, 13.217], [10.227, 4.294, 7.472], [6.672, 10.283, 8.85], [4.912, 9.791, 11.662], [1.497, 1.764, 11.791], [5.058, 1.201, 6.47], [1.146, 5.449, 14.242], [3.952, 9.093, 6.072], [10.035, 10.41, 9.968], [4.401, 7.62, 5.535], [2.312, 8.982, 6.113], [0.42, 6.954, 7.25], [3.571, 9.851, 16.19], [8.428, 6.353, 7.748], [4.185, 3.672, 10.009], [5.656, 6.439, 7.558], [8.597, 8.461, 11.099], [4.059, 3.789, 8.411], [6.896, 1.593, 11.899], [3.831, 2.428, 10.798], [7.734, 3.425, 9.679], [4.502, 2.638, 6.019], [7.608, 0.792, 7.951], [0.862, 3.185, 7.947], [8.03, 2.126, 8.822], [7.177, 7.708, 11.094], [6.146, -0.127, 15.517], [0.18, 4.531, 10.279], [9.959, 5.845, 7.989], [2.048, 3.235, 6.847], [10.168, 8.467, 15.004], [10.395, 0.1, 8.384], [6.849, 7.259, 9.584], [1.39, 3.783, 9.374], [3.802, 5.15, 6.215], [4.397, 9.806, 10.115], [5.538, 0.726, 12.128], [8.996, 0.065, 7.522], [8.046, 3.708, 17.875], [5.412, 5.609, 12.105], [0.916, 9.347, 8.123], [7.038, 2.47, 18.288], [6.724, 2.856, 10.83], [6.127, 8.741, 11.719], [6.688, 1.162, 6.635], [0.722, 4.828, 11.738], [2.917, 7.122, 7.731], [8.335, 4.675, 14.213], [1.049, 10.286, 17.229], [10.082, 9.922, 12.643], [9.472, 2.191, 19.37], [6.464, 0.143, 24.404], [3.605, 3.499, 18.121], [0.786, 0.28, 19.836], [8.394, 5.92, 22.763], [5.99, 5.905, 21.476], [2.862, 3.91, 12.998], [9.658, 3.879, 22.022], [4.104, 5.208, 16.752], [9.825, 0.412, 18.348], [9.629, 6.179, 15.127], [3.734, 5.032, 19.584], [1.768, 1.424, 16.049], [4.953, 6.623, 19.981], [-0.087, 2.279, 21.134], [4.992, 5.72, 23.273], [6.461, 6.235, 18.619], [5.269, 2.232, 21.478], [0.874, 7.818, 20.302], [3.305, 9.311, 23.231], [6.594, 10.204, 19.575], [10.052, 5.907, 21.407], [7.331, 7.498, 22.057], [0.02, 2.032, 17.044], [3.86, 2.57, 20.08], [3.15, 1.438, 14.182], [6.376, 4.721, 24.247], [1.65, 5.015, 17.926], [0.096, 7.421, 22.527], [5.224, 9.762, 23.213], [0.884, 7.003, 18.556], [6.265, 8.326, 20.356], [7.138, 2.586, 22.314], [1.149, 3.403, 19.792], [6.561, 1.853, 19.751], [3.581, 7.408, 21.114], [1.716, 2.383, 22.148], [9.883, 5.614, 19.23], [2.468, 0.455, 21.976], [5.79, 7.79, 23.383], [2.892, 1.507, 17.808], [8.089, 7.506, 18.4], [5.578, 3.152, 17.832], [6.11, 0.175, 21.596], [4.35, 4.007, 22.25], [6.923, 9.004, 17.768], [3.238, 6.451, 23.775], [2.637, 4.008, 21.126], [2.867, 7.659, 14.679], [1.605, 8.655, 15.935], [8.273, 9.177, 22.674], [9.617, 0.711, 22.118], [5.374, 7.794, 16.065], [8.629, 2.307, 24.353], [10.109, 4.483, 16.247], [1.565, 5.546, 21.741], [4.185, 1.197, 22.8], [10.264, 3.867, 18.22], [5.724, 4.458, 13.192], [7.906, 0.836, 23.234], [9.92, 8.327, 18.058], [9.972, 9.155, 21.354], [8.031, 3.962, 23.448], [7.746, 1.135, 17.645], [8.592, 9.962, 19.738], [3.442, 10.305, 20.456], [2.188, 7.578, 22.531], [1.183, 9.51, 22.279], [2.671, 10.188, 18.68], [2.236, 5.256, 15.981], [9.799, 6.642, 13.126], [8.748, 7.419, 20.559], [8.932, 2.56, 15.5], [2.516, 3.3, 16.211], [2.096, 2.423, 13.21], [6.671, 3.329, 15.435], [2.441, 8.237, 17.933], [9.184, 0.501, 14.946], [0.855, 6.814, 16.383], [1.864, 7.188, 12.312], [1.227, 10.314, 14.691], [5.293, 9.411, 16.569], [6.345, 5.126, 16.757], [8.182, 6.575, 16.56]]}, "run_times": ["melt and quench of 2 cells with the learned potential PET-MAD, 64 runs (158 atoms): 2,080 to 5,128 s each on 4 vCPUs (AMD EPYC, Intel Xeon).", "r²SCAN relaxation, 128 runs (158 atoms): 125 to 677 s each on 16 vCPUs (AMD EPYC, Intel Xeon).", "HSE06 single point, 3 runs (158 atoms): 720 to 1,061 s each on 16 vCPUs (AMD EPYC)."]}